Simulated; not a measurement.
{"formula": "Pd3CrO6", "space_group": "Cmmm", "property": "magnetocrystalline anisotropy and orbital moments", "method": {"name": "r²SCAN with spin–orbit coupling, by second variation with a local stand-in for r²SCAN's exchange–correlation kernel in the spins' response", "program": "dft", "known_error": "On 20 ferromagnetic metals in our tests, given their measured structures and orders, it had the measured easy direction for 15 and the anisotropy constant within a factor of two for 10, but another order can reverse its sign."}, "notes": ["The finest k-mesh has 1,600 points, with 126 empty bands and a smearing of 0.1 eV.", "An element's sites are numbered as they come in the structure.", "The remaining notes are on the crystal's structure and ground state.", "Without a U, r²SCAN can turn an insulating oxide or halide with moments into a metal.", "r²SCAN can give a metal moments that are too large, or that the real one lacks, and can choose the wrong order."], "caution": "The crystal's structure or ground state is in some doubt; see the notes after the results.", "structure": {"cell": {"a": 7.207, "b": 9.905, "c": 3.09}, "sites": [["Pd", "2a", 0, 0, 0], ["Pd", "4f", 0.25, 0.25, 0.5], ["Cr", "2b", 0.5, 0, 0], ["O", "4j", 0, 0.3689, 0.5], ["O", "8p", 0.212, 0.1236, 0]], "relaxed_in": "r²SCAN", "starting_structure": "a calculated one from the Alexandria database"}, "values": {"anisotropy_constant_MJ_per_m3": null}, "ground_state": {"method": "r²SCAN", "program": "dft", "energy_above_hull_meV_per_atom": 132, "magnetic_order": "antiferromagnetic"}, "notes_on_the_results": {"notes": ["None of the figures below is given as a value, since it is an oxide or a halide that comes out as a metal, which is often false and then spoils the anisotropy.", "Spin–orbit coupling is added to the collinear state by second variation. In r²SCAN the spin moments within atomic spheres are Pd2 ±0.22; Cr ±2.52; O1 ±0.18 and ±0.05; O2 ±0.03 μB.", "The easiest direction comes out as a. Spins along b cost 0.120 meV per magnetic atom more, and along c, the hardest, 0.280. The barrier between the first two is K = 0.175 MJ/m³, to within about 0.002 from the k-points and their smearing.", "Orbital moments within atomic spheres, in second variation, with the spins along a and then along b, and positive where parallel to the atom's spin: Pd2 0.005 and 0.034; Cr −0.022 and −0.030 μB.", "In the calculated order, spins are parallel out to 3.09 Å, and opposed in all of the Cr–Cr pairs at 6.12 Å and in none at 6.18 Å. The real crystal's pattern can be another.", "The remaining notes are on the crystal's structure and ground state.", "In its magnetic order, a distortion shifts atoms by up to 0.04 Å, which is averaged out in the structure that is given."]}, "run_times": {"this_property": ["r²SCAN single point with force-theorem magnetic anisotropy, 2 runs (20 atoms, 200 k-points, spin-polarised): 2.0 min and 6.3 min (1,600-point k-mesh for the non-self-consistent bands) on 16 vCPUs (AMD EPYC).", "pymatgen, Ewald sums of magnetic dipoles: 1 s on 4 vCPUs (Intel Xeon).", "Together these used 2.2 vCPU-hours."]}}